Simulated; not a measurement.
{"material": "amorphous Si₈₇Al₁₃ oxynitride with 6% N", "nominal_atomic_percent": {"Al": 4.52, "N": 3.92, "O": 61.35, "Si": 30.22}, "how_its_cells_were_made": "The learned potential PET-MAD-S 1.6 cooled 6 melts of about 99 atoms (starting temperature 4200 to 4500 K) at 92 to 98 K/ps, with its pressure corrected to DFT's, to 45% of their starting temperature, and then to 300 K in a few ps. VASP, in r²SCAN+rVV10 without spin, then relaxed each glass's atoms and volume at 0 K. Springs kept the hot anions from pairing. So fast a quench leaves more disorder than a real glass has, and the composition may really crystallise or unmix.", "cells": 6, "density": {"method": "The volume that VASP's r²SCAN+rVV10 gave after the learned potential's quench.", "known_error": "It was 4% from the measured density (root mean square) in 45 oxide glasses and dense films.", "g_per_cm3": 2.41}, "thermal_conductivity": {"method": "Calculated by the harmonic theory of Allen and Feldman, in r²SCAN+rVV10 without spin, by our plane-wave PAW DFT code. That relaxed each cell's atoms again at its volume, to 0.003 eV/Å, and found its force constants by perturbation theory, at 500 eV and Γ. They were interpolated to 4×4×4 wavevectors, with the long-ranged forces of the Born charges. A mode's diffusivity sums its couplings to the others by the heat flux, and we gave that sum's delta function a Gaussian's standard deviation of 1.5 to 1.6 meV, which is four spacings of the lower half of the modes. The modes have Bose–Einstein statistics, and the structure is frozen at every temperature. Anharmonicity, the long free paths of sound waves, any electrons' heat and a film's interfaces are left out.", "known_error": "It usually reads low, and it failed its check on films. For about 55 bulk oxide glasses at room temperature, it gave a median 0.8 of the measured value, and 0.65 to 1.1 for eight in ten. About a quarter of those were measured as diffusivities, which we multiplied by our own heat capacities. For 19 oxide and nitride films the median was 0.8 too, but that range was 0.5 to 1.6, and it predicted the changes between one laboratory's films no better than assuming none. In–Zn and In–Ga–Zn oxides read 0.45 to 0.75, and no oxide of Hf or Zr could be checked. Other temperatures are nearly unchecked, and the cold values can be much lower still, as Si₃N₄'s was at 100 K.", "numerical_tests": "In tests on three to fourteen oxide cells each, other k-points, a higher cutoff or HSE06 moved the value at 300 K by under 2%. Twice the atoms moved Al₂O₃'s by 2%, and SiO₂'s by −1 ± 8%. VASP's force constants, with our own sum, agreed within 3% in two cells.", "cautions": ["Some of these results are doubtful; see the notes after them."], "at_300_k_w_per_m_k": 0.955, "its_standard_error_over_the_cells": 0.01, "by_cell_at_300_k_w_per_m_k": {"1": 0.979, "2": 0.98, "3": 0.939, "4": 0.94, "5": 0.991, "6": 0.903}, "thermal_diffusivity_at_300_k_mm2_per_s": 0.538, "by_temperature_w_per_m_k": {"100 K": 0.45, "150 K": 0.643, "200 K": 0.78, "250 K": 0.88, "300 K": 0.955, "400 K": 1.06, "500 K": 1.12, "600 K": 1.17}, "notes_on_the_results": {"cautions": ["In cell 6, some interpolated modes away from Γ are imaginary, and are left out."]}}, "minimum_thermal_conductivity": {"method": "Cahill and Pohl's formula, for comparison, with the speeds of sound from Voigt's averages of VASP's r²SCAN+rVV10 elastic constants. For those a learned potential proposed how the ions follow a strain.", "known_error": "For about 75 oxides and nitrides, the value at 300 K was a median 1.0 times the measured one, and 0.7 to 1.6 for eight in ten. Such cells' Young's moduli average about a fifth under the measured ones, so the speeds are probably a tenth low.", "longitudinal_and_transverse_speeds_km_per_s": [6.31, 3.72], "at_300_k_w_per_m_k": 1.1, "at_high_temperature_w_per_m_k": 1.3}, "thermodynamics": {"method": "Our harmonic sums over the same r²SCAN+rVV10 modes of our DFT code, at constant volume.", "known_error": "They weren't checked against measurements. They leave out anharmonicity, expansion, the glass transition and the configurational entropy.", "heat_capacity_j_per_g_k": {"100 K": 0.25, "150 K": 0.404, "200 K": 0.534, "250 K": 0.644, "300 K": 0.737, "400 K": 0.878, "500 K": 0.974, "600 K": 1.04}, "vibrational_entropy_at_300_k_j_per_k_and_mole_of_atoms": 13.6, "zero_point_energy_mev_per_atom": 104.0}, "vibrations": {"method": "Our sums over the same harmonic r²SCAN+rVV10 modes and Allen–Feldman diffusivities of our DFT code, with the cells pooled. A participation ratio is 1 where all atoms share a mode's energy equally.", "known_error": "They weren't checked against measurements. In four cells of various glasses, VASP's wavenumbers agreed within about 5 cm⁻¹ (root mean square). So small a cell describes the lowest band poorly, and overstates a localised mode's participation ratio.", "columns": ["per cent of the modes", "their mean diffusivity in mm²/s", "per cent of the conductivity at 300 K", "their mean participation ratio at Γ", "per cent of the infrared intensity at Γ, by the Born charges of every cell"], "by_wavenumber_per_cm": {"0 to 100": [5.0, 1.0, 15.5, 0.48, 0.1], "100 to 200": [11.0, 0.785, 25.9, 0.51, 0.3], "200 to 300": [12.4, 0.631, 21.8, 0.48, 1.4], "300 to 400": [13.6, 0.485, 16.5, 0.49, 4.6], "400 to 500": [11.5, 0.341, 8.6, 0.45, 9.8], "500 to 600": [5.7, 0.311, 3.2, 0.39, 3.5], "600 to 700": [5.7, 0.366, 3.1, 0.34, 4.3], "700 to 800": [7.9, 0.289, 2.7, 0.31, 6.8], "800 to 900": [6.3, 0.164, 1.0, 0.22, 9.6], "900 to 1000": [3.9, 0.078, 0.2, 0.1, 11.3], "1000 to 1100": [8.0, 0.172, 0.7, 0.19, 31.1], "1100 to 1200": [6.6, 0.274, 0.7, 0.2, 13.6], "1200 to 1300": [2.4, 0.236, 0.2, 0.11, 3.5], "1300 to 1400": [0.1, 0.124, 0.0, 0.02, 0.1]}}, "dielectric_response": {"method": "Perturbation theory in r²SCAN+rVV10 by our DFT code, on a shifted 2×2×2 mesh, with the ions' part from the harmonic modes at Γ. One soft mode can dominate that part in a cell, so these are medians over every cell.", "known_error": "These weren't themselves checked against measurements. In 356 oxide cells both constants were a median 2% above those of a method in VASP, whose static constant erred by about 25% against measured oxides. That one was 1.6 to 1.8 times too high for five of nine films with much La or Zr, and only 0.4 to 0.6 of the four highest measured constants, those of Nb₂O₅, SrTa₂O₆, LaLuO₃ and a bismuth borate.", "electronic_dielectric_constant": 2.34, "static_dielectric_constant": 4.51, "mean_born_charges_e": {"Al": 2.66, "N": -1.92, "O": -1.65, "Si": 3.2}}, "run_times": ["r²SCAN+rVV10 relaxation, perturbation theory with a field and Allen–Feldman sums in our DFT code, 6 runs (98 to 103 atoms): 288 to 487 s each on 16 vCPUs (AMD EPYC)."]}